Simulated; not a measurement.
{"material": "amorphous Si₄₀Sb₂₂Te₃₈", "family": "selector and phase-change alloys", "design": {"base": "Sb", "second": "Si", "second_percent": 40, "third": "Te", "third_percent": 38, "fourth": null, "fourth_percent": 0}, "nominal_atomic_percent": {"Sb": 22.0, "Si": 40.0, "Te": 38.0}, "method": "A learned potential (a NEP) cooled 6 melts of about 100 atoms (starting temperature 1200 K) at 0.7 K/ps, under 0.3 GPa, and another, PET-MAD, annealed them. r²SCAN+rVV10 then relaxed each glass's atoms and volume at 0 K. The melts were cooled under a load, which was chosen to bring six trial glasses near their measured densities. So fast a quench leaves more disorder than a real glass has, and the composition may really crystallise or unmix. The cells were relaxed in r²SCAN+rVV10 at one k-point, without spin, first by VASP and then more tightly by our DFT code, which moved a cell's atoms by up to 0.10 Å. The density, the neighbours, the spectrum and HSE06's levels are our DFT code's, of the cells as it left them. The moduli, the formation energy and any dielectric constant are VASP's, of the cells as VASP had left them. A cell counts as relaxed if no force is over 0.15 eV/Å. A learned potential proposes how the ions follow a strain or a field, and directions in which it slides are pinned. That can leave one cell's modulus a fifth too high. The moduli are Voigt's averages, an upper bound. Neighbours are counted within 0.4 Å of the sum of their covalent radii but not across four-membered rings, and their means are over the atoms. The mean bond length averages each kind of bond's median. The formation energy is from the elements' crystals and molecules, whose runs had their own cutoff and k-meshes, with no correction. The electrons' responses are plain r²SCAN's. The spectrum is our DFT code's, of independent electrons on a 2×2×2 mesh, with the empty bands raised by HSE06's shift. Tauc's line is fitted where α is 100,000 to 400,000 per cm. The index is at 1550 nm, from that spectrum alone. The index leaves out the defects' absorption, below the Tauc gap or under 0.25 eV in r²SCAN. From that cut up to the foot of the range of Tauc's fit, or to 0.2 eV above the cut if that is higher, ε₂ is capped by a curve of Tauc's form, (1 − cut/E)², which is scaled to meet the spectrum there, so that ε₂ falls to zero with no step. That shape is a choice. The index's standard error holds the cut and the cap still. A nearly gapless cell's index can be a fifth from the others'. The gap between a cell's HSE06 levels is left out where its gap at Γ in r²SCAN+rVV10 is under 0.25 eV, as such a cell may have a lower state with spin. In plain r²SCAN the mean gap of the cells whose HSE06 gaps are given is 0.56 eV at Γ, but 0.44 eV on the spectrum's mesh, so a gap at Γ can overstate a cell's band gap.", "check_against_measurements": {"summary": "Against measurements on chalcogenide films and glasses, this method's mean error, and its root-mean-square error in a change, were: density 3% low and 4% (32 cases, and 1 with no value); Young's modulus 14% low and 20% (32 cases); index 7% high and 11% (18 cases); dielectric constant κ 4% high and 24% (8 cases, and 2 with no value); Tauc gap 22% low and 29% (27 cases). Over amorphous materials of all sorts, they were 1% high and 2% for 50 bond lengths, and 1% high and 13% for 53 coordination numbers. Between like materials the Tauc gap did no better than predicting no change. There were too few cases to judge dielectric constant κ. No formation energy or thermal conductivity was compared. The check didn't have the cap on the spectrum, or our DFT code's relaxation, spectra and levels, so the errors with those are untested.", "properties": {"density": {"bar": "met", "least_change_taken_as_resolved": "10%"}, "Young's modulus": {"bar": "missed, with an error in a change of 20%, against a bar of 13% and 44% for predicting no change", "least_change_taken_as_resolved": "22%"}, "refractive index": {"bar": "missed, with an error in a change of 11%, against a bar of 3.5% and 22% for predicting no change", "least_change_taken_as_resolved": "13%"}, "mean bond length": {"bar": "missed, with an error in a change of 2.7% among films, against a bar of 2% and 22% for predicting no change", "least_change_taken_as_resolved": "4%"}, "mean coordination number": {"bar": "missed, with an error in a change of 13% (15% among films), against a bar of 10% and 69% for predicting no change", "least_change_taken_as_resolved": "17%"}}, "failed": {"Tauc gap, between like materials": "an error in a change of 29%, against a bar of 9% and 24% for predicting no change"}}, "density_g_per_cm3": {"mean": 4.596, "standard_error": 0.019, "cells": 6}, "youngs_modulus_gpa": null, "refractive_index": {"mean": 3.876, "standard_error": 0.051, "cells": 6}, "static_dielectric_constant": {"mean": 16.831, "standard_error": 0.567, "cells": 2}, "tauc_gap_ev": {"mean": 0.737, "standard_error": 0.044, "cells": 6}, "mean_coordination": {"mean": 3.053, "standard_error": 0.007, "cells": 6}, "mean_bond_length_angstrom": {"mean": 2.579, "standard_error": 0.001, "cells": 6}, "formation_energy_ev_per_atom": {"mean": 0.088, "standard_error": 0.002, "cells": 6}, "reuss_lower_bound_on_youngs_modulus_gpa": null, "neighbours": {"Sb": {"Sb": {"number": 0.879, "median_distance_angstrom": 2.93}, "Si": {"number": 1.098, "median_distance_angstrom": 2.625}, "Te": {"number": 1.114, "median_distance_angstrom": 2.849}}, "Si": {"Sb": {"number": 0.604, "median_distance_angstrom": 2.625}, "Si": {"number": 2.15, "median_distance_angstrom": 2.357}, "Te": {"number": 1.246, "median_distance_angstrom": 2.542}}, "Te": {"Sb": {"number": 0.645, "median_distance_angstrom": 2.849}, "Si": {"number": 1.311, "median_distance_angstrom": 2.542}, "Te": {"number": 0.079, "median_distance_angstrom": 2.784}}}, "spectrum": {"note": "Near and below the gap it includes the defect states that so fast a quench leaves. There one cell's transition can dominate, and so coarse a mesh can exaggerate it.", "photon_energy_ev": [0.2, 0.7, 1.2, 1.7, 2.2, 2.7, 3.2, 3.7], "epsilon_2": [0.0, 2.64, 4.038, 7.876, 10.421, 12.591, 13.684, 14.178]}, "each_cells_hse06_gap_between_levels_at_gamma_ev": [null, 0.713, null, 0.986, 0.667, null], "hse06_shift_of_the_spectrum_ev": 0.282, "each_cells_refractive_index": [3.919, 3.858, 3.791, 3.737, 3.857, 4.089], "notes_on_the_results": {"why_null": "Values of youngs_modulus_gpa and reuss_lower_bound_on_youngs_modulus_gpa that aren't known to be sound are left out.", "remarks": ["Cell 1 gave no response to a field. As VASP had left it, its gap in r²SCAN is under 0.25 eV, which is too narrow for a finite field.", "Cell 3 gave no response to a field. As VASP had left it, its gap in r²SCAN is under 0.25 eV, which is too narrow for a finite field.", "HSE06's highest filled and lowest empty levels at Γ may be a defect's.", "HSE06's shift is how much further apart it puts the six levels on each side of the gap, on average, than r²SCAN does.", "Tauc's line is fitted to the cells' mean r²SCAN spectrum of independent electrons, raised by HSE06's shift, where α is 100,000 to 400,000 cm⁻¹.", "The cells that have a spectrum have a mean density of 4.596 g/cm³.", "These cells' mean spectrum absorbs at the index's wavelength (α is about 30,000 cm⁻¹, before any cap), so that figure is the real part.", "The index depends on the place and the shape of its cut. With a linear ramp from 0.2 eV below the cut to 0.2 eV above it, in place of the cap, it would be 3.955."]}, "run_times": ["melt and quench on a learned NEP in LAMMPS, and an anneal on PET-MAD-S 1.6, 6 runs (100 atoms): 1,196 to 1,232 s each on 4 vCPUs (AMD EPYC).", "r²SCAN+rVV10 relaxation in our DFT code, 6 runs (100 atoms): 65 to 179 s each on 8 vCPUs (AMD EPYC, Intel Xeon).", "r²SCAN optical spectrum and HSE06 levels in our DFT code, 6 runs (100 atoms): 92 to 180 s each on 16 vCPUs (AMD EPYC)."]}